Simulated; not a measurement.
{"formula": "SrSbTeO6", "space_group": "P-31c", "property": "electric field gradients and quadrupole couplings", "method": {"name": "r²SCAN", "program": "dft", "known_error": "In our tests on 74 crystals, none a known magnet or with a U, 83 quadrupole couplings lay typically 10% from the measured ones, but small ones can be far off, and in four salts with nearly degenerate d orbitals Fe's Mössbauer splittings were mostly 1.6 to 3 times too large."}, "notes": ["The gradients are for atoms at rest. Vzz is the tensor's principal value of largest size. A coupling is the size of eQVzz/h, for the isotope's tabulated quadrupole moment Q (Stone, IAEA, INDC(NDS)-0833, 2021).", "Spin–orbit coupling is left out, which can move the gradients at and beside Sb and Te. In our tests it moved some heavy elements' by next to nothing, and Bi's in Bi₂Se₃ by over half.", "The remaining notes are on the crystal's structure and ground state.", "r²SCAN can choose the wrong magnetic order, or give one to a crystal that really has none.", "By the formula's charges, its Sb or Te has a partly filled s shell, so in the real crystal those ions may split into two valences, and have no moments. In our tests the lowest forms of BaBiO₃, SrBiO₃ and BiO₂ had two Bi sites and no moments."], "caution": "Some of these results are doubtful; see the notes after them.", "structure": {"cell": {"a": 5.406, "c": 10.715}, "sites": [["Sr", "2b", 0, 0, 0], ["Sb", "2c", "1/3", "2/3", 0.25], ["Te", "2d", "2/3", "1/3", 0.25], ["O", "12i", 0.0085, 0.3806, 0.1459]], "relaxed_in": "r²SCAN", "starting_structure": "a calculated one from the Alexandria database"}, "values": {"sites": {"Sr": {"Vzz_1e21_V_per_m2": -2.86, "asymmetry": 0.05, "isotope": "87Sr", "quadrupole_coupling_size_MHz": 21.1, "highest_NQR_line_MHz": 3.52}, "Sb": {"Vzz_1e21_V_per_m2": 3.98, "asymmetry": 0.0, "Vzz_axis": "along c", "isotope": "121Sb", "quadrupole_coupling_size_MHz": 52.2, "highest_NQR_line_MHz": 15.7}, "Te": {"Vzz_1e21_V_per_m2": 3.3, "asymmetry": 0.03}, "O": {"Vzz_1e21_V_per_m2": 9.46, "asymmetry": 0.84, "isotope": "17O", "quadrupole_coupling_size_MHz": 5.86, "highest_NQR_line_MHz": 1.59}}}, "ground_state": {"method": "r²SCAN", "program": "dft", "energy_above_hull_meV_per_atom": 128, "magnetic_order": "antiferromagnetic"}, "notes_on_the_results": {"notes": ["By Löwdin's projections, Sb's p orbital along the axis of Vzz holds 0.57 electrons, and the two across it 0.59 each on average. These counts move charge from anions to cations, so they compare only between sites with like neighbours, and to about 0.03 electron. In our tests an imbalance of under 0.2 electron followed the gradient poorly.", "The gradients are those of the magnetic state, whose order, uneven filling of the orbitals or slight distortion can give a site a gradient or an asymmetry that the structure's symmetry forbids. Where it makes a site's atoms differ, the largest is given. Vzz runs from +9.17 to +9.46 at O. An NQR line leaves out the hyperfine field of that order, which would split it.", "Where the asymmetry is near 1, Vzz's sign and axis say little.", "The remaining notes are on the crystal's structure and ground state.", "The ground state's band edges weren't searched for again with spin–orbit coupling, so its gap with that may be too wide.", "In r²SCAN, a gap as narrow as this crystal's is often half the real one, or less."]}, "run_times": {"this_property": ["r²SCAN single point with electric field gradients (36 atoms, 192 k-points, spin-polarised): 89 s on 16 vCPUs (AMD EPYC).", "r²SCAN single point (36 atoms, 192 k-points, spin-polarised): 2.0 min on 16 vCPUs (AMD EPYC).", "Together these used 56 vCPU-minutes."]}}